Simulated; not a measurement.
{"formula": "Pd12Au3Sb", "space_group": "P4/mmm", "property": "Mössbauer parameters", "of": {"nucleus": "121Sb"}, "method": {"name": "r²SCAN", "program": "dft", "known_error": "In our tests its isomer shifts missed 16 measured ones by 0.5 mm/s on average, and its quadrupole couplings missed 83 measured ones of various elements, three of them Sb's, by 10% in the median."}, "notes": ["The parameters are for atoms at rest. Velocities are for the γ ray of 37.13 keV. The coupling is eQVzz, for the ground level's tabulated quadrupole moment Q of −543 mb (Stone, IAEA, INDC(NDS)-0833, 2021).", "The hyperfine field rests on the calculated magnetic order, leaves out its orbital and dipolar parts, and isn't given as a value. At Sb in Pd₂MnSb it was 15% too large (Phys. Rev. C 13, OSTI 7362589).", "The isomer shift is against InSb, from the density at the nucleus by a straight line that is fitted to the measured shifts of 16 sites. In our tests that line put InSb itself at +0.47 mm/s, and not at zero. How well it ranks similar crystals hasn't been tested.", "Spin–orbit coupling is left out, which can move the gradients at and beside Au and Sb. In our tests it moved some heavy elements' by next to nothing, and Bi's in Bi₂Se₃ by over half."], "caution": "Some of these results are doubtful; see the notes after them.", "values": {"sites": {"Sb": {"isomer_shift_mm_per_s": 1.23, "quadrupole_coupling_mm_per_s": 1.64, "Vzz_1e21_V_per_m2": -3.74, "asymmetry": 0, "Vzz_axis": "along c", "contact_hyperfine_field_T": null}}}, "structure": {"cell": {"a": 4.007, "c": 15.634}, "sites": [["Pd", "1a", 0, 0, 0], ["Pd", "1b", 0, 0, 0.5], ["Pd", "2g", 0, 0, 0.2491], ["Pd", "4i", 0, 0.5, 0.1245], ["Pd", "4i", 0, 0.5, 0.376], ["Au", "1c", 0.5, 0.5, 0], ["Au", "2h", 0.5, 0.5, 0.2493], ["Sb", "1d", 0.5, 0.5, 0.5]], "relaxed_in": "r²SCAN", "starting_structure": "a calculated one from the Alexandria database"}, "ground_state": {"method": "r²SCAN", "program": "dft", "energy_above_hull_meV_per_atom": 17, "magnetic_order": "ferromagnetic", "kind_of_order_is_decided_in_this_method": false}, "notes_on_the_results": {"notes": ["The run for the nuclei lost most of the crystal's weak moments, so its values aren't those of the magnetic state.", "At Sb the calculation gives a contact hyperfine field of +0.9 T, counted as positive along the crystal's net spin moment.", "By Löwdin's projections, Sb's valence shell holds 1.57 s and 3.11 p electrons, of which the p orbital along the axis of Vzz holds 1.06 electrons, and the two across it 1.02 each on average. These counts move charge from anions to cations, so they compare only between sites with like neighbours, and to about 0.03 electron. In our tests an imbalance of under 0.2 electron followed the gradient poorly. In a few test crystals an s electron was worth about −19 mm/s of shift, and a p electron +1.", "The remaining notes are on the crystal's structure and ground state.", "The magnetic order is undecided, since the lowest states are too close to rank with confidence. DFT often gives a metal weak moments that the real one lacks, so this one's may not be real."]}, "run_times": {"this_property": ["r²SCAN single point with electric field gradients, 2 runs (16 atoms, spin-polarised): 52 s (392 k-points) and 3.0 min (726 k-points) on 16 vCPUs.", "r²SCAN single point (16 atoms, 864 k-points, spin-polarised): 2.7 min on 16 vCPUs (Intel Xeon).", "Together these used 1.7 vCPU-hours."]}}